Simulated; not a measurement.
{"formula": "Tl2AgNp2Se6", "space_group": "P-1", "property": "Mössbauer parameters", "of": {"nucleus": "237Np"}, "method": {"name": "r²SCAN+rVV10", "program": "dft", "known_error": "In our tests its isomer shifts missed 6 measured ones by 6 mm/s on average, of a range of 92."}, "notes": ["The parameters are for atoms at rest. They are calculated with harder PAW data than usual. Velocities are for the γ ray of 59.54 keV. The coupling is eQVzz, for the ground level's tabulated quadrupole moment Q of +3886 mb (Stone, IAEA, INDC(NDS)-0833, 2021).", "The isomer shift is against NpAl₂, from the density at the nucleus by a straight line that is fitted to the measured shifts of 6 sites. So few sites, of which only one is in a metal, make the known error itself unsure. The one of Np(VI) was missed by 16 mm/s when it was left out of the fit. We haven't compared this nucleus's calculated couplings with measured ones.", "Spin–orbit coupling is left out, which can move the gradients at and beside Tl and Np. In our tests it moved some heavy elements' by next to nothing, and Bi's in Bi₂Se₃ by over half.", "The gradients are those of the magnetic state, whose order, uneven filling of the orbitals or slight distortion can give a site a gradient or an asymmetry that the structure's symmetry forbids.", "The remaining notes are on the crystal's structure and ground state.", "A partly filled 5f shell has several states in r²SCAN, and a calculation can end in one that is up to 0.1 eV per atom above the lowest, with another gap and another ranking of the magnetic orders. An order of the 5f electrons can distort a crystal far more here than it really does: in our tests it strained a cubic one by 3.5%.", "The ground state's moments on neptunium are the spins alone, without the orbital moments that spin–orbit coupling brings. The real moments on neptunium, and their order, may be quite different, or they may vanish.", "r²SCAN+rVV10 can give a metal moments that are too large, or that the real one lacks, and can choose the wrong order."], "caution": "The crystal's structure or ground state is in some doubt; see the notes after the results.", "structure": {"cell": {"a": 6.965, "b": 6.995, "c": 7.977, "alpha": 73.21, "beta": 80.91, "gamma": 62}, "sites": [["Tl", "2i", 0.3275, 0.8373, 0.4964], ["Ag", "1a", 0, 0, 0], ["Np", "2i", 0.3342, 0.332, 0.001], ["Se", "2i", 0.0105, 0.7348, 0.8048], ["Se", "2i", 0.3379, 0.0646, 0.7948], ["Se", "2i", 0.3568, 0.564, 0.2251]], "relaxed_in": "r²SCAN+rVV10", "starting_structure": "a calculated one from the Alexandria database"}, "values": {"sites": {"Np": {"isomer_shift_mm_per_s": -2, "quadrupole_coupling_mm_per_s": null}}}, "ground_state": {"method": "r²SCAN+rVV10", "program": "dft", "energy_above_hull_meV_per_atom": 94, "magnetic_order": "antiferromagnetic"}, "notes_on_the_results": {"notes": ["At Np the calculation gives a quadrupole coupling eQVzz of −10.28 to −9.49 mm/s, from Vzz = −5.26 to −4.85 at 35° to its shortest bond (to Se) and η = 0.18 to 0.20, with Vzz in 10²¹ V/m².", "No quadrupole coupling is given as a value, since the f shell may be partly filled, and this calculation can't be relied on for which of its orbitals are filled.", "No hyperfine field is given, since at Np it usually comes mostly from the 5f electrons' orbital moment, which needs spin–orbit coupling.", "The remaining notes are on the crystal's structure and ground state.", "The crystal's relaxation began in space group C2/m with 11 atoms in the primitive cell, and didn't keep that symmetry.", "The pattern of the opposed spins is in doubt, since the order that was lowest in rougher runs seems to lack a change of structure by which the ground state gained.", "Against the structure on which the magnetic orders were first compared, the lowest one's relaxation strains the crystal by up to 3.0% and shifts atoms by up to 0.15 Å.", "The ground state's Fermi level lies about 0.2 eV below a gap of about 0.8 eV, with 1 hole between them for every 11 atoms. r²SCAN puts the filled 5f levels of neptunium too high and the empty ones too low, which can close a gap."]}, "run_times": {"this_property": ["r²SCAN+rVV10 single point with electric field gradients, 2 runs (22 atoms, spin-polarised, 800 eV cutoff): 70 min (160 k-points) and 1.8 h (320 k-points) on 32 vCPUs (Intel Xeon)."]}}